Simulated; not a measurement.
{"formula": "Li7OF5", "space_group": "Cmcm", "property": "effective masses", "method": {"name": "r²SCAN without spin–orbit coupling or phonons, as the bare bands' conductivity masses, averaged over each edge's carriers at 300 K", "program": "The DFT code and BoltzTraP2 26.3.1", "known_error": "In our tests against HSE06 with spin–orbit coupling, r²SCAN's mean masses were 8% off for the electrons of 12 semiconductors and 13% off for the holes of nine, which were mostly too light."}, "notes": ["A carrier's mass is the harmonic mean over directions.", "The distance to the next band is the least at one k-point, among the states within 0.1 eV of the edge.", "Values are capped at 50 mₑ. A heavier mass is only rough, and the interpolation's noise can make it far too light.", "Coordinates of k are in the reciprocal axes of the conventional cell.", "The remaining notes are on the crystal's structure and ground state.", "The gap in r²SCAN is typically 20 to 30% too narrow, by our tests."], "structure": {"cell": {"a": 2.81, "b": 9.359, "c": 16.08}, "sites": [["Li", "4c", 0, 0.4279, 0.25], ["Li", "8f", 0, 0.0911, 0.6148], ["Li", "8f", 0, 0.199, 0.1823], ["Li", "8f", 0, 0.3659, 0.5372], ["O", "4c", 0, 0.798, 0.25], ["F", "4a", 0, 0, 0], ["F", "8f", 0, 0.2736, 0.0742], ["F", "8f", 0, 0.459, 0.6504]], "relaxed_in": "r²SCAN", "starting_structure": "a calculated one from the Alexandria database"}, "values": {"electron_mass_mₑ": 1.0, "electron_masses_by_direction_mₑ": {"along b": 0.77, "along a": 1.0, "along c": 1.5}, "electron_density_of_states_mass_mₑ": 1.0, "effective_density_of_conduction_states_at_300_K_per_cm3": 2.6e+19, "conduction_bottom_at": "Γ", "distance_to_the_next_conduction_band_eV": 0.0, "hole_mass_mₑ": 1.7, "hole_masses_by_direction_mₑ": {"along a": 0.58, "along b": "over 50", "along c": "over 50"}, "hole_density_of_states_mass_mₑ": 9.6, "effective_density_of_valence_states_at_300_K_per_cm3": 7.5e+20, "valence_top_at": "zone-boundary point k = (0, 1, 0)", "distance_to_the_next_valence_band_eV": 0.0}, "ground_state": {"method": "r²SCAN", "program": "dft", "energy_above_hull_meV_per_atom": 52, "magnetic_order": "none"}, "notes_on_the_results": {"notes": ["Holes, whose edge lies at the zone-boundary point k = (0, 1, 0): 0.58 mₑ along a, 590 along b and over 100000 along c, with a harmonic mean of 1.74. Their density-of-states mass, with all bands and valleys, is 9.64 mₑ. Two bands meet at the edge, to within 5 meV."]}, "run_times": {"this_property": ["r²SCAN single point with band energies, 5 runs (26 atoms, 48 k-points): from 4 s (bands at 72 k-points) to 20 s (bands at 320 k-points) on 16 vCPUs, summing to 65 s.", "r²SCAN single point with band energies, 2 runs (26 atoms, 48 k-points): 12 s (bands at 1 k-point) and 17 s (bands at 17 k-points) on 4 vCPUs (Intel Xeon).", "BoltzTraP2, band interpolation and Boltzmann transport (26 atoms, 4 bands, 435 irreducible k-points): 14 s on 4 vCPUs (AMD EPYC).", "Together these used 20 vCPU-minutes."]}}